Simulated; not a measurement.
{"formula": "HgSe", "space_group": "F-43m", "property": "the optical frequencies, with the atoms that move in each", "method": {"name": "lattice dynamics at Γ, starting from the crystal as relaxed in MS2", "program": "VASP 6.6.1", "run_in": "MS2", "as_run": ["VASP calculated the vibrations at Γ from displacements in MS2, for the relaxed crystal."], "in_general": "The harmonic frequencies at the zone centre of the primitive cell are calculated in the ground state's own method and magnetic order, for a metal or an insulator. They leave out the longitudinal shift, anharmonicity and the rest of the zone, so they can't show that a crystal is stable. Against 15 or more crystals' measurements, r²SCAN's and HSE06's highest frequency was typically 2 or 3% off, more if soft. Our DFT code gives the force constants, or VASP the forces on displaced atoms, from which our own scripts take them. The scripts impose the crystal's symmetry and the acoustic sum rule, and find the modes."}, "notes": ["VASP calculated the vibrations at Γ from displacements in MS2, for the relaxed crystal."], "structure": {"cell": {"a": 6.151}, "sites": [["Hg", "4a", 0, 0, 0], ["Se", "4c", 0.25, 0.25, 0.25]], "relaxed_in": "MS2", "starting_structure": "a measured one from the Crystallography Open Database"}, "values": {"lowest_optical_vibration_at_Γ_in_cm⁻¹": 113, "highest_vibration_at_Γ_without_the_longitudinal_shift_in_cm⁻¹": 113}, "notes_on_the_results": {"notes": ["Optical vibrations at Γ in cm⁻¹: 113 (×3). Its kinetic energy is 72% Se and 28% Hg.", "Each element's frequency in cm⁻¹, if one of its atoms moved in every primitive cell, all in step, with the other atoms held, as a root mean square over sites and directions: Hg 60 and Se 96. The root mean square of all the frequencies at Γ, with the three acoustic ones as zero, is 80 cm⁻¹."]}, "run_times": {"this_calculation": ["VASP, MS2 forces in one displaced cell for Γ phonons, 2 runs (2 atoms, 15×15×15 k-mesh): 1.9 to 2.6 min each on 16 vCPUs."]}}